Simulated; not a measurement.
{"material": "amorphous SiO₂/largely crystalline HfO₂ with an oxide layer of 75% Lu and 25% W", "family": "dipole layers between amorphous silica and largely crystalline hafnia", "design": {"dopant": "W", "codopant": "Lu", "share": 75}, "added_cations_1e14_per_cm2": {"Lu": 5.44, "W": 1.81}, "method": "Learned potentials made this structure. NEP89 quenched the two films, and PET-MAD relaxed them, and then, with every mass set to 25 u, melted the middle of the stack at 5000 K, held it at 3200 K for 4.5 ps, cooled it to 1400 K in 9 ps and then to 100 K, and relaxed it. r²SCAN at 500 eV (PAW, Γ point, dipole correction) then relaxed it for up to 12 steps, towards 0.12 eV/Å. Atoms tagged 0 stayed where the potentials put them, and those tagged 2 moved as one body. The undoped stacks' and crystalline oxides' values were calculated beforehand in the DFT code, with the same PAW files. A threshold shift is the vacuum step of a blank, which is the same stack with a layer of HfO₂, less this stack's.", "check_against_measurements": "This method missed its check: for six elements, differences between mean shifts were 0.32 V off, where 0.25 was allowed and predicting no change gives 0.44. That supports a large change's direction, and not its size. The other quantities are unchecked. No measured shift was compared for Lu. No measured shift was compared for W.", "limits": "There is no silicon channel, gate metal or fixed charge, and the layer was put at the interface by hand. The potentials have no explicit long-range electrostatics. PET-MAD's energies favour large dipoles more than r²SCAN's do, so it probably exaggerates differences between layers. The slab's free faces can set its gap. The melt's height is fixed by an assumed volume for each oxide, which the added thickness mostly repeats.", "note": "This is one small glass. Its step scatters from glass to glass by 0.6 to 1.2 V, depending on the layer, so only the mean of many is a prediction. A state's shares are as the DFT code divides it among the atoms, and another division would give other shares.", "zero_of_the_shifts": "The blank only adds HfO₂ to HfO₂, which should shift nothing, yet its vacuum step lies 0.26 ± 0.05 V from that of the stack with no layer, for an unknown cause. So the zero of these shifts is unsure by about that much, and those from the blank were mostly more negative than the measured ones. This layer's mean shift is negative from the blank and positive from the stack with no layer, so the calculation doesn't show which way it moves a threshold.", "threshold_shift_of_all_cells_V": {"mean": -0.104, "standard_error": 0.07, "cells": 127, "mean_from_the_stack_with_no_layer": 0.164}, "r2SCAN": {"vacuum_step_hafnia_less_silica_eV": -2.082, "slab_gap_eV": 2.716, "highest_filled_state_shares": {"Si": 0.02, "O": 0.88, "Hf": 0.0, "W": 0.0, "Lu": 0.1}, "lowest_empty_state_shares": {"Si": 0.01, "O": 0.37, "Hf": 0.05, "W": 0.56, "Lu": 0.01}, "threshold_shift_V": 0.241, "largest_force_left_eV_per_angstrom": 0.079, "dopants": {"Lu": {"effective_coordination_number": 4.94, "oxygen_bond_angstrom": 2.193, "share_of_its_oxygens_on_Si": 0.62, "share_of_its_oxygens_on_Hf": 0.29}, "W": {"effective_coordination_number": 4.44, "oxygen_bond_angstrom": 1.831, "share_of_its_oxygens_on_Si": 0.1, "share_of_its_oxygens_on_Hf": 0.7}}, "Si_O_Si_bridges": 41, "oxygens_on_one_Si": 14, "O_O_bonds": 0}, "structure_from_the_learned_potentials": {"cell_angstrom": [10.5, 10.5, 30.0], "elements": "Si O O O O Si Si O O O Si O Si O O Si Si O Si Si O O O O O O O Si O O Si O O O O O O O Si O Si Si O O Si O Si O O O O Si O O O O Si O O O Si O O Si O O Si O O Si Si Si O O O O Hf O O Hf Hf O O O O O Hf O O O O O Hf O O O Hf O O O O O O Hf O O Hf Hf Hf O O O O O Hf O O Hf Hf Hf O O Hf O O Hf O O O O Hf Hf O O Hf O Hf O Hf Hf O Hf Hf O O O O O W Lu O O O O Lu O Lu O O Lu O W O Lu O Lu O", "tags": "11111010010010001101010101001101001111001001101010010010000111100101101111211121121112111212112221221111212212122111111222222121212211222212222211111111111111111111111", "positions_angstrom": [[8.936, 7.97, 14.572], [5.877, 7.127, 11.676], [3.383, 8.434, 11.708], [6.838, 9.568, 12.183], [8.682, 6.971, 15.872], [1.683, 9.349, 6.185], [9.171, 6.831, 9.905], [3.358, 4.165, 8.781], [4.925, 0.256, 5.942], [8.26, 7.919, 10.72], [9.61, 0.079, 6.369], [5.833, 0.377, 8.409], [4.583, 4.32, 13.579], [0.012, 7.313, 9.061], [5.95, 8.423, 5.613], [5.747, 9.278, 8.679], [8.881, 2.27, 10.249], [3.042, 4.37, 13.149], [7.364, 8.308, 6.457], [7.007, 2.928, 12.766], [2.105, 6.207, 8.028], [0.503, 4.358, 12.738], [8.967, 1.576, 6.191], [7.018, 2.84, 20.69], [4.511, 8.769, 7.734], [5.193, 8.953, 10.131], [7.072, 8.589, 8.04], [4.584, 9.181, 6.14], [7.69, 2.621, 11.3], [1.754, 0.932, 12.087], [1.116, 0.447, 8.49], [4.541, 0.515, 12.766], [8.209, 4.13, 6.881], [3.106, 8.949, 5.462], [7.882, 7.376, 13.402], [1.413, 5.464, 15.071], [7.677, 3.974, 13.763], [6.96, 1.396, 13.499], [8.014, 2.541, 7.113], [8.266, 6.064, 8.782], [7.224, 7.996, 11.982], [0.682, 6.831, 7.656], [0.907, 7.991, 6.578], [9.675, 0.913, 10.84], [4.479, 7.61, 10.943], [1.533, 2.036, 8.475], [6.023, 0.063, 13.195], [8.243, 2.182, 8.685], [1.549, 5.111, 10.423], [2.145, 10.183, 7.497], [6.48, 2.259, 6.705], [0.528, 0.148, 11.373], [10.131, 0.107, 7.927], [10.202, 5.732, 7.0], [5.462, 3.438, 12.512], [7.892, 6.78, 6.288], [8.597, 5.654, 7.232], [3.987, 2.076, 7.515], [8.492, 9.428, 6.05], [9.642, 5.857, 11.092], [1.598, 4.294, 13.977], [3.864, 6.432, 10.008], [10.026, 3.417, 10.354], [5.31, 1.259, 7.146], [0.48, 10.253, 5.491], [3.592, 1.792, 9.997], [3.064, 2.584, 8.713], [1.313, 10.247, 9.95], [2.468, 8.36, 14.284], [2.675, 5.5, 9.348], [1.044, 8.924, 13.779], [0.206, 4.641, 11.195], [7.066, 5.632, 20.832], [3.366, 8.54, 17.28], [1.808, 9.296, 22.724], [7.127, 0.257, 20.838], [1.948, 1.188, 20.376], [0.942, 10.337, 14.596], [8.806, 9.296, 22.723], [7.21, 7.689, 17.694], [5.395, 1.416, 20.294], [3.558, 8.97, 24.537], [1.798, 5.684, 18.596], [3.622, 3.205, 17.384], [0.026, 0.359, 20.869], [1.803, 1.324, 22.523], [1.703, 6.589, 20.417], [5.11, 4.991, 19.081], [3.335, 5.246, 20.864], [5.307, 4.045, 22.723], [8.516, 8.366, 19.398], [8.808, 4.048, 22.726], [5.07, 6.459, 20.396], [8.197, 5.931, 18.59], [3.556, 1.277, 24.477], [0.056, 6.53, 24.488], [3.558, 10.409, 23.006], [5.689, 7.86, 19.098], [7.057, 6.528, 24.482], [1.808, 4.048, 22.722], [0.843, 1.414, 17.044], [8.717, 9.542, 14.693], [5.179, 5.734, 14.005], [7.551, 0.253, 15.721], [0.06, 3.718, 24.536], [3.643, 0.044, 20.892], [5.307, 7.824, 24.113], [0.056, 10.411, 23.008], [8.932, 6.668, 20.4], [7.056, 3.718, 24.538], [5.906, 2.583, 18.514], [0.056, 8.972, 24.536], [8.805, 1.324, 22.526], [7.52, 9.55, 17.188], [10.253, 9.389, 19.063], [5.137, 0.176, 18.794], [3.645, 2.518, 20.31], [7.052, 4.197, 19.128], [8.62, 1.507, 20.445], [8.806, 7.824, 24.114], [8.808, 6.576, 22.529], [3.558, 6.528, 24.485], [5.306, 2.573, 24.112], [5.304, 1.323, 22.527], [0.056, 1.278, 24.479], [2.946, 3.992, 19.1], [7.055, 8.97, 24.537], [8.877, 3.088, 19.024], [5.305, 6.571, 22.529], [0.249, 7.95, 20.422], [8.807, 2.573, 24.112], [1.806, 7.825, 24.117], [1.885, 10.175, 18.963], [5.988, 7.244, 16.236], [0.057, 5.163, 23.014], [5.308, 9.295, 22.721], [3.558, 5.162, 23.012], [7.058, 1.277, 24.484], [3.907, 9.226, 19.04], [7.058, 5.16, 23.011], [1.806, 6.576, 22.532], [1.807, 2.573, 24.109], [7.058, 10.411, 23.01], [3.557, 3.719, 24.537], [0.406, 9.281, 12.26], [3.479, 0.097, 15.617], [4.697, 3.386, 14.979], [10.493, 5.426, 20.861], [5.308, 2.97, 16.707], [7.007, 5.621, 14.961], [6.013, 9.782, 14.62], [0.319, 8.393, 17.434], [8.722, 1.886, 16.303], [1.572, 2.854, 14.655], [1.76, 9.96, 16.6], [6.613, 4.273, 16.78], [4.307, 8.561, 15.352], [3.413, 7.737, 20.365], [10.296, 4.085, 17.014], [0.45, 6.193, 16.684], [9.366, 0.707, 18.681], [9.954, 2.409, 17.499], [5.887, 1.39, 16.223], [2.613, 1.216, 14.071], [10.499, 7.742, 14.268], [3.483, 0.02, 11.002], [1.311, 2.779, 19.312]]}, "structure_after_r2SCAN": {"cell_angstrom": [10.5, 10.5, 30.0], "elements": "Si O O O O Si Si O O O Si O Si O O Si Si O Si Si O O O O O O O Si O O Si O O O O O O O Si O Si Si O O Si O Si O O O O Si O O O O Si O O O Si O O Si O O Si O O Si Si Si O O O O Hf O O Hf Hf O O O O O Hf O O O O O Hf O O O Hf O O O O O O Hf O O Hf Hf Hf O O O O O Hf O O Hf Hf Hf O O Hf O O Hf O O O O Hf Hf O O Hf O Hf O Hf Hf O Hf Hf O O O O O W Lu O O O O Lu O Lu O O Lu O W O Lu O Lu O", "tags": "11111010010010001101010101001101001111001001101010010010000111100101101111211121121112111212112221221111212212122111111222222121212211222212222211111111111111111111111", "positions_angstrom": [[8.767, 7.988, 14.56], [5.87, 7.109, 11.61], [3.372, 8.409, 11.7], [6.766, 9.579, 12.122], [8.463, 6.967, 15.826], [1.683, 9.349, 6.185], [9.162, 6.848, 9.892], [3.358, 4.165, 8.781], [4.925, 0.256, 5.942], [8.251, 7.952, 10.692], [9.61, 0.079, 6.369], [5.833, 0.377, 8.409], [4.456, 4.283, 13.431], [0.012, 7.313, 9.061], [5.95, 8.423, 5.613], [5.747, 9.278, 8.679], [8.844, 2.274, 10.237], [2.915, 4.368, 13.012], [7.364, 8.308, 6.457], [6.903, 2.902, 12.718], [2.105, 6.207, 8.028], [0.386, 4.331, 12.702], [8.967, 1.576, 6.191], [6.631, 2.791, 20.568], [4.511, 8.769, 7.734], [5.157, 8.952, 10.114], [7.072, 8.589, 8.04], [4.584, 9.181, 6.14], [7.653, 2.613, 11.291], [1.658, 0.88, 12.041], [1.116, 0.447, 8.49], [4.43, 0.506, 12.714], [8.209, 4.13, 6.881], [3.106, 8.949, 5.462], [7.773, 7.399, 13.358], [1.321, 5.446, 14.993], [7.523, 3.948, 13.747], [6.83, 1.374, 13.463], [8.014, 2.541, 7.113], [8.266, 6.064, 8.782], [7.183, 8.014, 11.92], [0.682, 6.831, 7.656], [0.907, 7.991, 6.578], [9.612, 0.899, 10.803], [4.465, 7.599, 10.92], [1.533, 2.036, 8.475], [5.908, 0.04, 13.125], [8.243, 2.182, 8.685], [1.523, 5.108, 10.403], [2.145, 10.183, 7.497], [6.48, 2.259, 6.705], [0.437, 0.104, 11.326], [10.131, 0.107, 7.927], [10.202, 5.732, 7.0], [5.363, 3.393, 12.4], [7.892, 6.78, 6.288], [8.597, 5.654, 7.232], [3.987, 2.076, 7.515], [8.492, 9.428, 6.05], [9.613, 5.872, 11.082], [1.506, 4.276, 13.899], [3.862, 6.418, 9.999], [9.988, 3.418, 10.322], [5.31, 1.259, 7.146], [0.48, 10.253, 5.491], [3.571, 1.778, 9.996], [3.064, 2.584, 8.713], [1.266, 10.202, 9.927], [2.305, 8.316, 14.158], [2.675, 5.5, 9.348], [0.882, 8.888, 13.696], [0.164, 4.645, 11.152], [6.67, 5.579, 20.697], [3.018, 8.471, 17.188], [1.403, 9.252, 22.578], [6.737, 0.21, 20.693], [1.555, 1.156, 20.228], [0.774, 10.315, 14.479], [8.401, 9.252, 22.577], [6.874, 7.69, 17.627], [5.01, 1.375, 20.143], [3.153, 8.926, 24.391], [1.46, 5.649, 18.445], [3.296, 3.152, 17.222], [-0.364, 0.305, 20.741], [1.399, 1.28, 22.377], [1.327, 6.53, 20.269], [4.715, 4.941, 18.929], [2.939, 5.172, 20.716], [4.902, 4.0, 22.577], [8.157, 8.352, 19.323], [8.403, 4.004, 22.58], [4.684, 6.396, 20.245], [7.814, 5.916, 18.483], [3.152, 1.233, 24.331], [-0.349, 6.485, 24.342], [3.154, 10.365, 22.86], [5.316, 7.821, 18.995], [6.652, 6.484, 24.336], [1.403, 4.004, 22.575], [0.52, 1.407, 16.886], [8.562, 9.557, 14.71], [5.065, 5.685, 13.86], [7.326, 0.255, 15.664], [-0.345, 3.674, 24.39], [3.246, 0.008, 20.759], [4.902, 7.78, 23.967], [-0.349, 10.367, 22.861], [8.566, 6.632, 20.268], [6.651, 3.674, 24.392], [5.541, 2.54, 18.404], [-0.349, 8.928, 24.39], [8.4, 1.28, 22.38], [7.222, 9.545, 17.124], [9.891, 9.359, 18.927], [4.771, 0.115, 18.668], [3.24, 2.467, 20.136], [6.693, 4.151, 19.005], [8.228, 1.461, 20.294], [8.401, 7.78, 23.968], [8.403, 6.531, 22.383], [3.154, 6.484, 24.339], [4.902, 2.528, 23.966], [4.9, 1.279, 22.38], [-0.348, 1.234, 24.333], [2.591, 3.942, 18.917], [6.65, 8.925, 24.391], [8.516, 3.079, 18.914], [4.9, 6.527, 22.383], [-0.105, 7.9, 20.264], [8.402, 2.529, 23.966], [1.401, 7.781, 23.971], [1.518, 10.151, 18.842], [5.721, 7.213, 16.139], [-0.348, 5.119, 22.868], [4.903, 9.25, 22.575], [3.153, 5.118, 22.866], [6.653, 1.233, 24.338], [3.538, 9.167, 18.941], [6.653, 5.116, 22.865], [1.401, 6.531, 22.386], [1.402, 2.529, 23.963], [6.653, 10.367, 22.864], [3.152, 3.675, 24.391], [0.268, 9.218, 12.175], [3.257, 0.062, 15.594], [4.48, 3.339, 14.832], [10.115, 5.38, 20.726], [5.004, 2.924, 16.575], [6.837, 5.604, 14.903], [5.844, 9.74, 14.537], [-0.004, 8.399, 17.315], [8.426, 1.932, 16.235], [1.503, 2.847, 14.595], [1.469, 9.962, 16.506], [6.3, 4.236, 16.689], [4.076, 8.562, 15.288], [3.03, 7.676, 20.253], [10.018, 4.109, 16.9], [0.231, 6.194, 16.527], [9.053, 0.703, 18.55], [9.683, 2.436, 17.418], [5.618, 1.347, 16.131], [2.505, 1.189, 13.997], [10.334, 7.737, 14.27], [3.406, -0.026, 10.943], [0.908, 2.735, 19.134]]}, "run_times": ["melt and quench of 2 cells with the learned potential PET-MAD, 64 runs (167 atoms): 3,317 to 6,830 s each on 4 vCPUs (AMD EPYC).", "r²SCAN relaxation, 128 runs (167 atoms): 148 to 882 s each on 16 vCPUs (AMD EPYC, Intel Xeon).", "HSE06 single point, 4 runs (167 atoms): 535 to 853 s each on 16 vCPUs (AMD EPYC, Intel Xeon)."]}